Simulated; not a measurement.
{"formula": "Rb2AgAsCl6", "space_group": "Fm-3m", "property": "refractive index and optical absorption", "method": {"name": "r²SCAN+rVV10 by independent particles, moved to HSE06's gap, without excitons, local fields, phonons or spin–orbit coupling", "program": "dft", "known_error": "In our tests on 54 crystals with direct gaps over 1.2 eV, it missed the refractive index measured below the gap by 3% on average, while Abbe numbers were about a quarter too high, and absorption near the edge was often only half the measured."}, "notes": ["The onsets share the error of HSE06's gap. In our tests on 80 compounds of Cu or Ag, HSE06 missed the measured gap by 0.35 eV on average, and was usually too narrow.", "Coordinates of k are in the reciprocal axes of the conventional cell.", "The remaining notes are on the crystal's structure and ground state.", "r²SCAN+rVV10 puts Cu's and Ag's filled d levels too high, so such a compound's gap is typically 1 to 2 eV too narrow, and can close."], "caution": "Some of these results are doubtful; see the notes after them.", "structure": {"cell": {"a": 10.244}, "sites": [["Rb", "8c", 0.25, 0.25, 0.25], ["Ag", "4a", 0, 0, 0], ["As", "4b", 0.5, 0.5, 0.5], ["Cl", "24e", 0.2572, 0, 0]], "relaxed_in": "r²SCAN+rVV10", "starting_structure": "a calculated one from the Open Quantum Materials Database"}, "values": {"refractive_index_at_long_wavelengths": 2.15, "electronic_permittivity": 4.61, "refractive_index_at_589_nm": 2.33, "abbe_number": null, "onset_of_direct_absorption_at_1_per_μm_eV": 3.22, "onset_above_band_gap_eV": 1.24, "onset_of_direct_absorption_at_10_per_μm_eV": 3.22, "direct_absorption_at_589_nm_per_μm": 0, "efficiency_of_an_ideal_solar_cell_0.5_μm_thick_by_direct_absorption_percent": 1.5}, "ground_state": {"method": "r²SCAN+rVV10", "program": "dft", "energy_above_hull_meV_per_atom": 8, "magnetic_order": "none"}, "notes_on_the_results": {"notes": ["Every transition is moved up by 0.66 eV, which makes the least direct gap 3.22 eV, as in HSE06. The band gap in HSE06 is 1.98 eV, and without phonons nothing is absorbed between the two.", "The transition across r²SCAN+rVV10's least direct gap, at a point near k = (0.78, 0.44, 0.22), is allowed: its Kane energy 2|p|²/m is 2.41 eV, as a mean over polarisations.", "Up to 10 eV, the mean ε₂, smoothed by 0.1 eV, has peaks of 6.6 at 3.3 eV, 7.5 at 4.4 eV, 1.8 at 6.5 eV and 2.4 at 8.1 eV.", "The index rises by 0.1887 from 656 to 486 nm, for an Abbe number of 7.0, which doesn't count, since with phonons the crystal would absorb some of that light across its indirect gap.", "Sunlight (AM1.5G) offers 15.0 mA/cm² above the band gap of 1.98 eV, of which a film 500 nm thick on a mirror, with no reflection at its front, absorbs 1.0 by direct transitions. With only the radiative loss of a perfect absorber with that gap, a film's efficiency would be 1.5%. With so indirect a gap a real film also absorbs with a phonon's help, as silicon does, and could be far more efficient."]}, "run_times": {"this_property": ["HSE06 single point with band energies (10 atoms, 4×4×4 k-mesh, bands at 1 k-point): 11 s on 16 vCPUs (AMD EPYC).", "r²SCAN+rVV10 single point with independent-particle optics (10 atoms, 4×4×4 k-mesh, 96 bands, k·p interpolation between the k-points): 49 s on 4 vCPUs (Intel Xeon).", "r²SCAN+rVV10 single point with independent-particle optics (10 atoms, 4×4×4 k-mesh, 1 k-point for the optics, 22 empty bands): 8 s on 4 vCPUs (AMD EPYC).", "Together these used 6.7 vCPU-minutes."]}}